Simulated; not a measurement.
{"formula": "I", "space_group": "Cmce", "property": "the electronic and static permittivities, Born charges and optical vibrations at Γ", "method": {"name": "the dielectric response, starting from the crystal as relaxed in r²SCAN0", "program": "our DFT code", "run_in": "r²SCAN0", "by_quantity": ["birefringence: r²SCAN0, of the electrons alone, at long wavelengths; in size", "refractive index: r²SCAN0, of the electrons alone, at long wavelengths"], "in_general": "Perturbation theory gives the electronic permittivity and, except in most magnets, the Born charges. Where it can't take the ground state's functional, another stands in. Harmonic vibrations give the ions' part. Against measurements, r²SCAN's electronic permittivity was typically 5% off (HSE06's 2%), at worst 31% high or 66% low, and the top frequency 3%. Across 120 crystals, r²SCAN's static permittivity was typically 4% off below 20, and 21% above. Our DFT code gives the electrons' response and force constants. A repeat uses VASP. Our own scripts take slopes where runs give only forces or Berry phases, impose symmetry and sum rules, find the modes, and apply Gonze and Lee's formulas.", "caveats": ["Our DFT code calculated the response to a field and the vibrations at Γ by perturbation theory in r²SCAN0, for the relaxed crystal. The field's k-mesh was a little too coarse. So the response is corrected by two thirds of the change that r²SCAN shows from that mesh to a converged one, since HSE06's electronic permittivity changed by about that share in our tests."]}, "caution": "Some of these results are doubtful; see the notes after them.", "values": {"electronic_permittivity": 5.68, "static_permittivity": null, "refractive_index": 2.383, "birefringence": 1.345, "lowest_optical_vibration_at_Γ_in_cm⁻¹": -7, "highest_vibration_at_Γ_without_the_longitudinal_shift_in_cm⁻¹": 200, "highest_vibration_at_Γ_with_the_longitudinal_shift_in_cm⁻¹": 200}, "structure": {"cell": {"a": 7.624, "b": 4.72, "c": 9.949}, "sites": [["I", "8f", 0, 0.147, 0.1167]], "relaxed_in": "r²SCAN0", "starting_structure": "a measured one from the Crystallography Open Database"}, "notes_on_the_results": {"notes": ["Our DFT code calculated the response to a field and the vibrations at Γ by perturbation theory in r²SCAN0, for the relaxed crystal. The field's k-mesh was a little too coarse. So the response is corrected by two thirds of the change that r²SCAN shows from that mesh to a converged one, since HSE06's electronic permittivity changed by about that share in our tests. Uncorrected, its mean is 5.57.", "Electronic permittivity ε∞, with the ions held: 2.82 along a, 5.06 along b and 9.15 along c, with a mean of 5.68. Well below the gap and above the vibrations, the mean gives a refractive index of 2.383, and the birefringence is 1.345.", "Born charges in e, as means over directions: I 0.00 (principal values −1.21, 0.00 and +1.21).", "The static permittivity is too unsure to count as a result. A polar vibration, at 7i cm⁻¹, is too near zero to tell whether the crystal would distort, since for such a vibration a real frequency under 20 cm⁻¹ can't be told from an imaginary one. From the electrons and the real vibrations alone, the static permittivity would be 2.82 along a, 7.43 along b and 9.15 along c, with a mean of 6.47.", "Optical vibrations at Γ, without the longitudinal shift, in cm⁻¹: 7i*, 26, 37, 54*, 54, 71, 82, 192, 200. Those marked * are infrared-active. With the field that a long polar wave brings, the polar vibrations reach 65 cm⁻¹ at most, so the highest frequency is still the 200 of one that isn't polar."], "on_the_method": {"caveats": ["The static permittivity is too unsure to count as a result. A polar vibration, at 7i cm⁻¹, is too near zero to tell whether the crystal would distort, since for such a vibration a real frequency under 20 cm⁻¹ can't be told from an imaginary one."]}}, "run_times": {"this_calculation": ["Our DFT code, r²SCAN0 DFPT Γ-point phonons with their ground state (4 atoms, 144 k-points): 14 min on 32 vCPUs (Intel Xeon).", "Our DFT code, r²SCAN0 single point (4 atoms, 75 k-points): 34 s on 16 vCPUs (AMD EPYC).", "Our DFT code, r²SCAN0 DFPT permittivity and Born charges with their ground state (4 atoms, 75 k-points): 3.5 min on 32 vCPUs (AMD EPYC).", "Our DFT code, r²SCAN DFPT permittivity and Born charges with their ground state, 2 runs (4 atoms): 1.8 min (75 k-points) and 4.0 min (120 k-points, 240-point k-mesh for the field's response in a reduced basis) on 4 vCPUs (Intel Xeon).", "Together these used 9.8 vCPU-hours."]}}